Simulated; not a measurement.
{"formula": "InAl2Sb3", "space_group": "Cc", "property": "core-level binding energy in X-ray photoemission", "of": {"line": "Sb 3d5/2"}, "method": {"name": "HSE06 without the valence electrons' spin–orbit coupling, with a core electron taken out of one atom in a supercell of 36 atoms, and the valence electrons relaxed (ΔSCF)", "program": "dft", "known_error": "In our tests without moments, this calculation in HSE06 put 15 measured lines of elements past Ti too low by 0.4 to 2.8 eV, so only differences between one element's crystals should be set against measurements."}, "notes": ["The hole leaves the supercell charged. The DFT code adds 0.17 eV for its periodic images, with the electrons' permittivity of 11.2 to 11.4 that it gives in r²SCAN.", "Counted from the valence band's top, an energy tells as much of that top as of the atom's charge, and a spectrum that is counted from the Fermi level would lie higher.", "If the valence band's top is mainly of the p states of Sb, spin–orbit coupling would raise it, and the energy with it, by tenths of an eV.", "The sites of Sb are numbered as the structure lists them, and a value without a site is the mean over its atoms.", "The energies are the calculation's own, with no measured line to set their scale. In the supercell, the DFT code's search for a lower state of the electrons was off. Satellites, vibrations and surfaces are left out.", "The remaining notes are on the crystal's structure and ground state.", "The gap in r²SCAN+rVV10 is typically 20 to 30% too narrow, by our tests.", "With spin–orbit coupling a gap in r²SCAN+rVV10 is usually too narrow, so it needn't be nearer the real one than the gap without."], "values": {"binding_energy_from_the_valence_band_top_eV": 524.63, "binding_energy_from_the_valence_band_top_by_site_eV": {"Sb1": 524.65, "Sb2": 524.65, "Sb3": 524.59}, "counted_from": "the valence band's top"}, "structure": {"cell": {"a": 7.675, "b": 13.308, "c": 7.675, "beta": 109.31}, "sites": [["In", "4a", 0, 0.0856, 0], ["Al", "4a", 0.0003, 0.253, 0.5006], ["Al", "4a", 0.0006, 0.4171, 1.0001], ["Sb", "4a", 0.1111, 0.4177, 0.3686], ["Sb", "4a", 0.1311, 0.2583, 0.8701], ["Sb", "4a", 0.1344, 0.0909, 0.3869]], "relaxed_in": "r²SCAN+rVV10", "starting_structure": "a calculated one from the Alexandria database"}, "ground_state": {"method": "r²SCAN+rVV10", "program": "dft", "energy_above_hull_meV_per_atom": 1, "magnetic_order": "none"}, "notes_on_the_results": {"notes": ["The same calculation in plain r²SCAN gives a mean of 527.37 eV. Part of that difference is the core's own, and alike in all of the element's crystals."]}, "run_times": {"this_property": ["HSE06 single point (12 atoms, 3×3×3 k-mesh): 32 s on 16 vCPUs (AMD EPYC).", "r²SCAN DFPT permittivity and Born charges with their ground state (12 atoms, 60 k-points, 8×8×8 k-mesh for the density and further k-points of its own for the field's response): 4.1 min on 16 vCPUs (AMD EPYC).", "pydefect, image-charge correction: 2 s on 4 vCPUs (Intel Xeon).", "HSE06 ΔSCF core-level binding energy from a ground state and a spin-polarised core-hole run, 3 runs (36 atoms, 9 k-points): 48 to 53 min each on 32 vCPUs (AMD EPYC), summing to 2.5 h.", "r²SCAN+rVV10 single point (12 atoms, 3×3×3 k-mesh): 10 s on 4 vCPUs (AMD EPYC).", "r²SCAN single point (12 atoms, 3×3×3 k-mesh): 8 s on 4 vCPUs (AMD EPYC).", "r²SCAN ΔSCF core-level binding energy from a ground state and a spin-polarised core-hole run, 3 runs (36 atoms, 9 k-points): 54 to 68 s each on 16 vCPUs (AMD EPYC), summing to 3.0 min.", "Together these used 84 vCPU-hours."]}}